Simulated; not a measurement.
{"formula": "Zr2Pd2InSb", "space_group": "I-42d", "property": "band gap", "method": {"name": "HSE06, without phonons or spin–orbit coupling, but for the values that name the coupling", "program": "dft", "known_error": "In our tests on nine compounds of Pd, Pt or Ir without moments, none an oxide, fluoride or chloride, HSE06 missed the measured gap by 0.3 eV on average, either way."}, "notes": ["The change that spin–orbit coupling makes to the gap is from HSE06 made self-consistent with it."], "structure": {"cell": {"a": 6.351, "c": 12.755}, "sites": [["Zr", "8c", 0, 0, 0.2455], ["Pd", "8d", 0.2559, 0.25, 0.125], ["In", "4a", 0, 0, 0], ["Sb", "4b", 0, 0, 0.5]], "relaxed_in": "r²SCAN", "starting_structure": "a calculated one from the Open Quantum Materials Database"}, "values": {"band_gap_eV": 0.65, "gap_type": "direct", "valence_top_at": "Γ", "conduction_bottom_at": "Γ", "least_direct_gap_eV": 0.65, "band_gap_with_spin_orbit_eV": 0.63, "least_direct_gap_with_spin_orbit_eV": 0.63}, "ground_state": {"method": "r²SCAN", "program": "dft", "energy_above_hull_meV_per_atom": 0, "band_gap_eV": 0.56, "band_gap_with_spin_orbit_eV": 0.53, "magnetic_order": "none"}, "run_times": {"this_property": ["HSE06 single point with band energies (12 atoms, 75 k-points, bands at 4 k-points): 64 s on 16 vCPUs (AMD EPYC).", "HSE06 single point (12 atoms, 16 k-points): 15 s on 16 vCPUs (AMD EPYC).", "HSE06+SOC single point (12 atoms, 16 k-points): 81 s on 16 vCPUs (AMD EPYC).", "Together these used 43 vCPU-minutes."]}}